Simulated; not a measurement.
{"property": "hyperfine couplings of a paramagnetic defect, as ESR and ENDOR would see them", "host": "wurtzite AlN", "formula": "AlN", "defect": "Ge on a site of Al", "symbol": "Ge_Al", "charge": 0, "spin_S": "1/2", "method": "Every coupling is calculated by DFT, and not measured, in the plane-wave PAW program VASP 6.6.1 (a patched build), with the tensors as in Szász, Hornos, Marsman and Gali (Phys. Rev. B 88, 075202). Each is under its method's name: the screened hybrid HSE06; DD-PBE0, an unscreened hybrid with a share of 1/ε∞ = 0.236 of exact exchange (with ε∞ from r²SCAN in our DFT code); the meta-GGA r²SCAN; or the GGA PBEsol. With less exact exchange a trapped carrier tends to spread further. The cell has 160 sites, on r²SCAN's lattice from our DFT code, with the Γ point alone, a cutoff of 400 eV and the PAW files Al_GW, Ge_d_GW and N. The starting structure and the spin came from an earlier search over sites, shapes and spins, in r²SCAN and HSE06 in our DFT code. HSE06 relaxed it at that spin, aiming at forces under 0.05 eV/Å. Each method was then made self-consistent at that one structure and spin, from HSE06's orbitals. To show the one k-point's error, which is probably smaller in the hybrids, PBEsol was also run on a 2×2×2 Monkhorst–Pack mesh. The contact term includes VASP's perturbative term for the core's polarisation at N, which VASP finds with a GGA's potential in every method. It leaves out the frozen core's polarisation at Al and Ge. The calculation is scalar-relativistic, with no spin–orbit coupling, and so has no g shift and no orbital term. It has no vibrations either. Nuclear spins, moments and abundances are from EasySpin's table, after Stone (IAEA INDC(NDS)-0658 and 0650).", "lab_check": "For nuclei other than transition-metal guests' own, the method passed its check against 73 measured couplings of 45 centres: HSE06's median error in a coupling's size was 7%, with 65 within 30%. DD-PBE0's was 7%, r²SCAN's 10% and PBEsol's 19%. HSE06's median error in 16 measured quadrupole couplings' sizes was 8%, and 58 of 71 centres had the point group of their source's model. Signs weren't checked, and many of the measured values were read from abstracts or from others' tables. Another 8 measured centres have no finished calculation.", "known_error": "In tests in HSE06 on a few centres, the largest coupling of the atom with the most spin changed by up to 7% in a cell twice as large (5 centres, in SiC, AlN, Si₃N₄ and HfO₂), by up to 3% with a higher cutoff and finer grids (9 centres), and by under 1% when relaxed further (10). In the first two of those tests, weaker couplings changed by up to 11% and 6%. All of those were at the Γ point. For five more centres in smaller cells of InGaZnO₄, In₂O₃ and ZnO, three of them at a mean-value point, the higher cutoff and finer grids changed none by over 4%. In narrower gaps the spin reaches further, and the errors are larger: for Se⁺ in Si, in PBEsol, 512 sites on a mesh changed the nearest Si's coupling by about 20%, and a weaker one by over a factor of two. Each PAW file was tested on a few small radicals or free ions, against all-electron X2C in PySCF in the same functional, with the coupling's operator by our own code. Each isotope below has VASP's error in a for the worst test with s-like spin, and for the worst with pure p or d spin, whose a comes from polarisation alone, where there was such a test. Those errors are percentages of the all-electron HSE06 value, and a positive one lies on the side away from zero. With p or d spin, much of r²SCAN's and PBEsol's difference from HSE06 in a is this error in the core's treatment, so b and the atoms' spins compare the functionals more fairly. The field gradients weren't tested in that way. Quadrupole couplings of B, Zn, Ga, Ge and In may be somewhat off. Searching 61 defects again, with three times the random moves, found a lower state at 7 of their 183 stable charges (4%).", "definitions": "Couplings are for H = S·A·I, with the state's whole spin S, and include the sign of the isotope's magnetic moment. The isotropic part a is the contact term. The axial part b is half of the dipolar principal value of largest size, so an axial tensor has a + 2b along its axis and a − b across it. At g = 2, 28.0 MHz splits a line by 1 mT. Vzz is the electric field gradient's principal value of largest size, and η is |Vxx − Vyy|/|Vzz|. In the methods other than HSE06, b and Vzz are from the principal values whose axes lie nearest to HSE06's. An atom's spin is the net spin, in electrons, of all the space that is nearer to it than to any other atom, so a vacancy's is shared among its neighbours. The parts by angular momentum are those within its PAW sphere, which misses much of a diffuse orbital and can take in some of a neighbour's. Places are in Å from the defect's middle. They and the axes are in the Cartesian frame of the primitive cell below. A small v is a vacancy.", "notes": ["In the search this charge was never the lowest, at any Fermi level in the gap, so it would be seen only out of equilibrium, as after light or irradiation.", "The quadrupole coupling of Al may be somewhat too small, through its PAW file."], "structure_in_HSE06": {"in_words": "One Ge lies on a 4-fold site of Al, with 4 N at 1.97 to 2.00 Å.", "atoms_as_element_x_y_z_spin": ["Ge 0.00 0.00 0.00 0.27", "N -1.62 -0.93 -0.62 0.00", "N -0.21 1.83 -0.73 0.15", "N 1.48 -1.10 -0.74 0.15", "N -0.19 -0.11 1.99 0.13"]}, "spin_on_all_atoms_by_element": {"HSE06": {"Al": 0.17, "Ge": 0.27, "N": 0.55}, "DD-PBE0": {"Al": 0.17, "Ge": 0.27, "N": 0.56}, "r²SCAN": {"Al": 0.16, "Ge": 0.27, "N": 0.57}, "PBEsol": {"Al": 0.21, "Ge": 0.23, "N": 0.56}, "PBEsol on the mesh": {"Al": 0.18, "Ge": 0.26, "N": 0.56}}, "isotopes": {"⁷³Ge": {"I": "9/2", "γ/2π_MHz/T": -1.49, "Q_barn": -0.19, "natural_abundance_percent": 7.73, "tests_on_radicals": {"with s-like spin": {"all_electron_a_in_HSE06_MHz": -209, "VASP's_error_percent": {"HSE06": -3, "r²SCAN": -4, "PBEsol": 0}}, "with pure p spin": {"all_electron_a_in_HSE06_MHz": -60.2, "VASP's_error_percent": {"HSE06": -12, "r²SCAN": -18, "PBEsol": 1}}, "VASP's_error_in_b_in_HSE06_percent": -1}}, "¹⁴N": {"I": "1", "γ/2π_MHz/T": 3.078, "Q_barn": 0.02044, "natural_abundance_percent": 99.632, "tests_on_radicals": {"with s-like spin": {"all_electron_a_in_HSE06_MHz": 127, "VASP's_error_percent": {"HSE06": 2, "r²SCAN": 13, "PBEsol": 5}}, "with pure p spin": {"all_electron_a_in_HSE06_MHz": 26.2, "VASP's_error_percent": {"HSE06": 6, "r²SCAN": 67, "PBEsol": 22}}, "VASP's_error_in_b_in_HSE06_percent": 3}}, "²⁷Al": {"I": "5/2", "γ/2π_MHz/T": 11.103, "Q_barn": 0.1466, "natural_abundance_percent": 100.0, "tests_on_radicals": {"with s-like spin": {"all_electron_a_in_HSE06_MHz": 640, "VASP's_error_percent": {"HSE06": -1, "r²SCAN": -5, "PBEsol": 0}}, "with pure p spin": {"all_electron_a_in_HSE06_MHz": -118, "VASP's_error_percent": {"HSE06": 4, "r²SCAN": 11, "PBEsol": -4}}, "VASP's_error_in_b_in_HSE06_percent": 0}}}, "about_the_shells": "No symmetry was imposed on the runs. The approximate point group has those of the crystal's operations that keep the nearby atoms within 0.07 Å (0.2 Å in a flexible network, if its bonds match), and the main spins and their couplings within 15%, in HSE06 or on a mesh if one was run. Spins and tensors are averaged over it, since the supercell and its k-point often have less symmetry than the defect. Where they split like nuclei by more than that, the group found is too low. A shell is the nuclei of one element that lie about as far from the defect's middle and whose principal values match within about 5% of the largest, by symmetry or by chance. Its values are their mean, and its place, neighbours and axis are those of one of them. Only the defect's own atoms, those with the most spin and the most strongly coupled are given, and none that lies nearly as close to the defect's image in the next cell. The values are for one frozen structure, whose spin can be gathered on fewer atoms than ESR finds. A real centre that hops or tunnels between like distortions shows their average, and one on another of the host's sites may differ.", "approximate_point_group": "Cs", "shells": [{"nucleus": "⁷³Ge", "count": 1, "role": "the defect's own and the one with the most spin in HSE06", "place_Å": "0.00 0.00 0.00", "neighbours": "4 N at 1.97 to 2.00 Å", "spin_on_each_atom": {"HSE06": 0.274, "DD-PBE0": 0.272, "r²SCAN": 0.27, "PBEsol": 0.232, "PBEsol on the mesh": 0.26}, "spin_in_its_sphere_in_HSE06": {"s": 0.154, "p": 0.033, "d": 0.011}, "isotropic_a_MHz": {"HSE06": -588, "DD-PBE0": -589, "r²SCAN": -582, "PBEsol": -541, "PBEsol on the mesh": -602}, "axial_b_MHz": {"HSE06": -8.05, "DD-PBE0": -7.94, "r²SCAN": -7.88, "PBEsol": -4.77, "PBEsol on the mesh": -5.54}, "principal_values_in_HSE06_MHz": [-604, -580, -580], "axis_of_b_in_HSE06": "0.82 0.47 0.33", "quadrupole_coupling_eQVzz/h_MHz": {"HSE06": 17.5, "DD-PBE0": 17.1, "r²SCAN": 15.9, "PBEsol": 7.97, "PBEsol on the mesh": 9.99}, "η_in_HSE06": 0.58}, {"nucleus": "¹⁴N", "count": 2, "place_Å": "1.48 -1.10 -0.74", "from_the_nearest_atom_with_the_most_spin_Å": 1.99, "neighbours": "3 Al at 1.86 to 1.90 Å and 1 Ge at 1.99 Å", "spin_on_each_atom": {"HSE06": 0.153, "DD-PBE0": 0.153, "r²SCAN": 0.154, "PBEsol": 0.135, "PBEsol on the mesh": 0.147}, "spin_in_its_sphere_in_HSE06": {"s": 0.026, "p": 0.088}, "isotropic_a_MHz": {"HSE06": 80.4, "DD-PBE0": 80.4, "r²SCAN": 83.0, "PBEsol": 74.0, "PBEsol on the mesh": 72.0}, "core's_part_of_a_in_HSE06_MHz": -5.43, "axial_b_MHz": {"HSE06": 6.71, "DD-PBE0": 6.74, "r²SCAN": 6.82, "PBEsol": 5.68, "PBEsol on the mesh": 6.35}, "principal_values_in_HSE06_MHz": [93.9, 73.8, 73.7], "axis_of_b_in_HSE06": "-0.54 0.69 0.48", "quadrupole_coupling_eQVzz/h_MHz": {"HSE06": 1.43, "DD-PBE0": 1.42, "r²SCAN": 1.45, "PBEsol": 1.51, "PBEsol on the mesh": 1.36}, "η_in_HSE06": 0.16}, {"nucleus": "¹⁴N", "count": 1, "place_Å": "-0.19 -0.11 1.99", "from_the_nearest_atom_with_the_most_spin_Å": 2.0, "neighbours": "3 Al at 1.86 to 1.89 Å and 1 Ge at 2.00 Å", "spin_on_each_atom": {"HSE06": 0.131, "DD-PBE0": 0.132, "r²SCAN": 0.133, "PBEsol": 0.118, "PBEsol on the mesh": 0.129}, "spin_in_its_sphere_in_HSE06": {"s": 0.024, "p": 0.073}, "isotropic_a_MHz": {"HSE06": 74.0, "DD-PBE0": 74.1, "r²SCAN": 76.3, "PBEsol": 69.8, "PBEsol on the mesh": 69.1}, "core's_part_of_a_in_HSE06_MHz": -4.27, "axial_b_MHz": {"HSE06": 5.54, "DD-PBE0": 5.56, "r²SCAN": 5.65, "PBEsol": 4.72, "PBEsol on the mesh": 5.32}, "principal_values_in_HSE06_MHz": [85.1, 68.6, 68.3], "axis_of_b_in_HSE06": "-0.28 -0.16 0.95", "quadrupole_coupling_eQVzz/h_MHz": {"HSE06": 1.44, "DD-PBE0": 1.44, "r²SCAN": 1.47, "PBEsol": 1.54, "PBEsol on the mesh": 1.36}, "η_in_HSE06": 0.3}, {"nucleus": "²⁷Al", "count": 1, "place_Å": "-1.74 -1.00 2.48", "from_the_nearest_atom_with_the_most_spin_Å": 3.2, "neighbours": "4 N at 1.86 to 1.89 Å", "spin_on_each_atom": {"HSE06": 0.015, "DD-PBE0": 0.015, "r²SCAN": 0.014, "PBEsol": 0.014, "PBEsol on the mesh": 0.015}, "spin_in_its_sphere_in_HSE06": {"s": 0.002, "p": 0.004, "d": 0.002}, "isotropic_a_MHz": {"HSE06": 20.5, "DD-PBE0": 20.6, "r²SCAN": 20.8, "PBEsol": 20.9, "PBEsol on the mesh": 16.2}, "axial_b_MHz": {"HSE06": 2.02, "DD-PBE0": 2.02, "r²SCAN": 1.99, "PBEsol": 1.66, "PBEsol on the mesh": 2.02}, "principal_values_in_HSE06_MHz": [24.5, 18.5, 18.4], "axis_of_b_in_HSE06": "0.85 0.49 0.21", "quadrupole_coupling_eQVzz/h_MHz": {"HSE06": 1.71, "DD-PBE0": 1.71, "r²SCAN": 1.65, "PBEsol": 1.57, "PBEsol on the mesh": 1.61}, "η_in_HSE06": 0.74}, {"nucleus": "²⁷Al", "count": 2, "caution": "Some of these results are doubtful; see the notes after them.", "place_Å": "1.42 -2.83 -0.06", "from_the_nearest_atom_with_the_most_spin_Å": 3.17, "neighbours": "4 N at 1.86 to 1.90 Å", "spin_on_each_atom": {"HSE06": 0.009, "DD-PBE0": 0.009, "r²SCAN": 0.009, "PBEsol": 0.01, "PBEsol on the mesh": 0.01}, "spin_in_its_sphere_in_HSE06": {"s": 0.001, "p": 0.002, "d": 0.002}, "isotropic_a_MHz": {"HSE06": 11.6, "DD-PBE0": 11.7, "r²SCAN": 12.2, "PBEsol": 15.8, "PBEsol on the mesh": 8.87}, "axial_b_MHz": {"HSE06": 1.29, "DD-PBE0": 1.29, "r²SCAN": 1.28, "PBEsol": 1.07, "PBEsol on the mesh": 1.26}, "principal_values_in_HSE06_MHz": [14.2, 10.5, 10.0], "axis_of_b_in_HSE06": "-0.32 -0.55 0.77", "quadrupole_coupling_eQVzz/h_MHz": {"HSE06": 2.05, "DD-PBE0": 2.05, "r²SCAN": 2.01, "PBEsol": 1.95, "PBEsol on the mesh": 1.95}, "η_in_HSE06": 0.72, "notes_on_the_results": {"caution": ["Between the one k-point and the mesh, PBEsol differs by over a third in this shell's largest hyperfine coupling, so every method is rough there."]}}, {"nucleus": "²⁷Al", "count": 2, "place_Å": "1.39 2.59 -0.05", "from_the_nearest_atom_with_the_most_spin_Å": 2.94, "neighbours": "4 N at 1.89 to 1.91 Å", "spin_on_each_atom": {"HSE06": 0.027, "DD-PBE0": 0.027, "r²SCAN": 0.023, "PBEsol": 0.021, "PBEsol on the mesh": 0.024}, "spin_in_its_sphere_in_HSE06": {"s": -0.001, "d": 0.002}, "isotropic_a_MHz": {"HSE06": -10.2, "DD-PBE0": -10.1, "r²SCAN": -11.2, "PBEsol": -5.98, "PBEsol on the mesh": -6.74}, "axial_b_MHz": {"HSE06": 1.43, "DD-PBE0": 1.43, "r²SCAN": 1.19, "PBEsol": 1.11, "PBEsol on the mesh": 1.34}, "principal_values_in_HSE06_MHz": [-11.7, -11.5, -7.32], "axis_of_b_in_HSE06": "0.15 0.95 -0.27", "quadrupole_coupling_eQVzz/h_MHz": {"HSE06": -1.86, "DD-PBE0": -1.86, "r²SCAN": -1.84, "PBEsol": -1.76, "PBEsol on the mesh": -1.75}, "η_in_HSE06": 0.32}, {"nucleus": "²⁷Al", "count": 2, "place_Å": "1.40 4.40 2.44", "from_the_nearest_atom_with_the_most_spin_Å": 5.22, "neighbours": "4 N at 1.89 to 1.90 Å", "spin_on_each_atom": {"HSE06": 0.003, "DD-PBE0": 0.003, "r²SCAN": 0.003, "PBEsol": 0.003, "PBEsol on the mesh": 0.002}, "spin_in_its_sphere_in_HSE06": {"s": 0.001, "p": 0.001}, "isotropic_a_MHz": {"PBEsol": 12.1, "PBEsol on the mesh": 9.06}, "axial_b_MHz": {"HSE06": 0.4, "DD-PBE0": 0.4, "r²SCAN": 0.4, "PBEsol": 0.26, "PBEsol on the mesh": 0.35}, "principal_values_in_HSE06_MHz": [11.5, 10.4, 10.2], "axis_of_b_in_HSE06": "-0.07 0.98 0.17", "quadrupole_coupling_eQVzz/h_MHz": {"HSE06": 1.84, "DD-PBE0": 1.85, "r²SCAN": 1.81, "PBEsol": 1.72, "PBEsol on the mesh": 1.73}, "η_in_HSE06": 0.22}, {"nucleus": "²⁷Al", "count": 1, "caution": "Some of these results are doubtful; see the notes after them.", "place_Å": "4.50 2.60 -0.06", "from_the_nearest_atom_with_the_most_spin_Å": 5.2, "neighbours": "4 N at 1.89 to 1.90 Å", "spin_on_each_atom": {"HSE06": 0.003, "DD-PBE0": 0.003, "r²SCAN": 0.003, "PBEsol": 0.003, "PBEsol on the mesh": 0.002}, "spin_in_its_sphere_in_HSE06": {"s": 0.001}, "isotropic_a_MHz": {"HSE06": 8.72, "DD-PBE0": 8.75, "r²SCAN": 9.03, "PBEsol": 11.1, "PBEsol on the mesh": 4.58}, "axial_b_MHz": {"HSE06": 0.26, "DD-PBE0": 0.26, "r²SCAN": 0.25, "PBEsol": 0.17, "PBEsol on the mesh": 0.21}, "principal_values_in_HSE06_MHz": [9.24, 8.61, 8.33], "axis_of_b_in_HSE06": "0.57 0.33 0.75", "quadrupole_coupling_eQVzz/h_MHz": {"HSE06": 1.73, "DD-PBE0": 1.73, "r²SCAN": 1.71, "PBEsol": 1.67, "PBEsol on the mesh": 1.64}, "η_in_HSE06": 0.01, "notes_on_the_results": {"caution": ["Between the one k-point and the mesh, PBEsol differs by over a third in this shell's largest hyperfine coupling, so every method is rough there."]}}], "agreement_between_methods": {"about": "Each is against HSE06. The overlap is 1 − Σ|s − s′|/Σ(|s| + |s′|) over all atoms, and is 1 where their spins are the same. The counts and the mean are over the shells above that have a principal value of 5 MHz or more in HSE06, and the mean is of the changes' sizes, in the principal value whose axis lies nearest to that of HSE06's largest. DD-PBE0 has nearly HSE06's share of exact exchange in this host, so their agreement is little test.", "DD-PBE0": {"overlap_of_the_atoms'_spins": 1.0, "shells_with_the_same_sign_of_a": "8 of 8", "same_strongest_shell": true, "mean_change_in_the_largest_principal_value_percent": 0}, "r²SCAN": {"overlap_of_the_atoms'_spins": 0.98, "shells_with_the_same_sign_of_a": "8 of 8", "same_strongest_shell": true, "mean_change_in_the_largest_principal_value_percent": 3}, "PBEsol": {"overlap_of_the_atoms'_spins": 0.89, "shells_with_the_same_sign_of_a": "8 of 8", "same_strongest_shell": true, "mean_change_in_the_largest_principal_value_percent": 16}}, "host_crystal": {"space_group": "P6_3mc", "primitive_cell_Å": ["3.1071 0.0000 0.0000", "-1.5536 2.6908 0.0000", "0.0000 0.0000 4.9789"], "supercell_matrix": [[-4, 0, 0], [1, -2, 2], [2, 5, 0]], "nearest_image_Å": 12.4}, "run_times": ["a rough start in PBEsol or PBEsol+U, an HSE06 relaxation, and the couplings in HSE06 and then in the three other methods, and in PBEsol on a mesh, in VASP (160 atoms): 3,678 s on 16 vCPUs (AMD EPYC)."]}